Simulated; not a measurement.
{"formula": "Ba(NH3)2(BH4)2", "space_group": "Pnc2", "property": "piezoelectric response", "method": {"name": "r²SCAN+rVV10, from the Berry phases and stresses of strained cells, the Born charges and the vibrations at Γ, at 0 K, with the response to a field in r²SCAN", "program": "dft", "known_error": "In our tests of r²SCAN on three crystals like wurtzite, d₃₃ was 2 to 20% from the measured one, and a soft crystal's coefficients, or those whose electrons' and atoms' parts largely cancel, can be much further off."}, "notes": ["The remaining notes are on the crystal's structure and ground state.", "The gap in r²SCAN+rVV10 is typically 20 to 30% too narrow, by our tests."], "caution": "Some of these results are doubtful; see the notes after them.", "structure": {"cell": {"a": 6.652, "b": 6.598, "c": 8.256}, "sites": [["Ba", "2a", 0, 0, 0.0142], ["B", "4c", 0.2265, 0.2538, 0.2597], ["N", "4c", 0.3136, 0.6999, 0.0123], ["H", "4c", 0.1187, 0.1458, 0.6699], ["H", "4c", 0.1164, 0.1536, 0.3486], ["H", "4c", 0.2667, 0.5661, 0.964], ["H", "4c", 0.333, 0.1393, 0.1818], ["H", "4c", 0.3293, 0.1305, 0.8404], ["H", "4c", 0.3646, 0.6649, 0.125], ["H", "4c", 0.4387, 0.7596, 0.449]], "relaxed_in": "r²SCAN+rVV10", "starting_structure": "a measured one from the Crystallography Open Database"}, "values": {"largest_longitudinal_e_C_per_m2": null, "largest_longitudinal_d_pC_per_N": null, "largest_shear_d_pC_per_N": null, "size_of_hydrostatic_d_pC_per_N": null, "largest_longitudinal_g_mV_m_per_N": null, "largest_thickness_coupling_k2_percent": null, "largest_shear_thickness_coupling_k2_percent": null, "largest_clamped_film_e31f_C_per_m2": null, "largest_harvesting_figure_GPa": null, "e_C_per_m2": null, "d_pC_per_N": null}, "ground_state": {"method": "r²SCAN+rVV10", "program": "dft", "energy_above_hull_meV_per_atom": 2, "magnetic_order": "none"}, "notes_on_the_results": {"notes": ["No reliable coefficients were found. The lowest vibration at Γ has a frequency of 13i cm⁻¹, which is within its error of zero, so the calculation can't tell whether the crystal would distort. That vibration's kinetic energy is 50% N and 39% H.", "The remaining notes are on the crystal's structure and ground state.", "Its volume ends 9% smaller than in the measured structure from which it began. The calculation leaves out thermal and zero-point expansion."]}, "run_times": {"this_property": ["r²SCAN+rVV10 finite-difference Γ-point phonons with their ground state (38 atoms, 36 k-points): 3.3 min on 16 vCPUs (AMD EPYC).", "r²SCAN DFPT permittivity and Born charges with their ground state (38 atoms, 36 k-points, further k-points of its own for the field's response): 16 s on 16 vCPUs (AMD EPYC).", "Together these used 58 vCPU-minutes."]}}